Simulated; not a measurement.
{"formula": "La2CuSbS5", "space_group": "Ima2", "property": "elastic stiffness", "method": {"name": "r²SCAN, from the stresses under strains of about 1% with the atoms relaxed, at 0 K", "program": "dft", "known_error": "In our tests of r²SCAN on semiconductors and insulators without moments, the bulk modulus was typically 6% from the measured one (167 crystals), and the shear modulus 4%, mostly too high (57)."}, "notes": ["The constants are the independent ones, in Voigt's notation, with x along a and y in the plane of a and b.", "The first three moduli are a polycrystal's, as Hill's means of Reuss's and Voigt's bounds, and they give the sound speeds and the Debye temperature. The hydrostatic bulk modulus is a single crystal's, in the limit of zero pressure. The minimum conductivity is Cahill's estimate of what vibrations alone would carry in the same solid fully disordered, at high temperature, and isn't the crystal's.", "An elastically stable crystal can still have unstable vibrations.", "The values leave out spin–orbit coupling.", "The remaining notes are on the crystal's structure and ground state.", "r²SCAN puts Cu's and Ag's filled d levels too high, so such a compound's gap is typically 0.6 to 1.1 eV too narrow, and can close."], "values": {"bulk_modulus_GPa": 65.3, "shear_modulus_GPa": 36.1, "young_modulus_GPa": 91.4, "poisson_ratio": 0.27, "elastically_stable": true, "elastic_constants_GPa": {"C11": 124, "C12": 46.0, "C13": 52.8, "C22": 101, "C23": 38.8, "C33": 94.7, "C44": 34.9, "C55": 42.1, "C66": 46.2}, "density_g_per_cm3": 5.31, "hydrostatic_bulk_modulus_GPa": 64.5, "bulk_modulus_bounds_GPa": [64.5, 66.1], "shear_modulus_bounds_GPa": [35.3, 36.8], "universal_anisotropy_index": 0.23, "bulk_over_shear_modulus": 1.81, "young_moduli_along_x_y_z_GPa": [87.8, 78.9, 67.8], "linear_compressibilities_along_x_y_z_per_TPa": [3.12, 6.04, 6.35], "longitudinal_sound_speed_km_per_s": 4.62, "transverse_sound_speed_km_per_s": 2.61, "mean_sound_speed_km_per_s": 2.9, "debye_temperature_K": 310, "minimum_lattice_thermal_conductivity_W_per_m_K": 0.7}, "structure": {"cell": {"a": 13.302, "b": 7.603, "c": 7.71}, "sites": [["La", "4a", 0, 0, 0], ["La", "4b", 0.25, 0.1372, 0.387], ["Cu", "4a", 0, 0, 0.5357], ["Sb", "4b", 0.25, 0.6766, 0.2217], ["S", "4b", 0.25, 0.5111, 0.4994], ["S", "8c", 0.1019, 0.6574, 0.8327], ["S", "8c", 0.1044, 0.1815, 0.6717]], "relaxed_in": "r²SCAN", "starting_structure": "a calculated one from the Materials Project"}, "ground_state": {"method": "r²SCAN", "program": "dft", "energy_above_hull_meV_per_atom": 2, "magnetic_order": "none"}, "run_times": {"this_property": ["r²SCAN relaxation in a fixed cell for the elastic constants, 7 runs (18 atoms, 72 k-points): from 22 s (4 steps) to 74 s (9 steps) on 16 vCPUs (AMD EPYC), summing to 6.2 min."]}}